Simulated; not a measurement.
{"formula": "ZnGa2Se4", "space_group": "P-42m", "property": "Seebeck coefficient against doping and temperature", "of": {"carriers": "holes"}, "method": {"name": "Boltzmann equation at a constant relaxation time, on HSE06's bands with spin–orbit coupling, as our own script fitted them to its levels and r²SCAN's", "program": "The DFT code and BoltzTraP2 26.3.1", "known_error": "In our only tests with gaps over 1 eV in r²SCAN, on three oxides and TiCoSb, whose gaps reach 2.2 eV, it fell short of all 14 measured coefficients, typically by a third."}, "notes": ["BoltzTraP2 interpolated the bands from 187 k-points that symmetry leaves distinct, and misses further points near the edges by about 1 meV.", "Each mass is that of one parabolic band with as many holes and the same conductivity or Seebeck coefficient.", "The values without an axis are for grains of all orientations side by side.", "While one sign of carrier conducts, the coefficient depends on how the relaxation time changes with energy, and not on its length. The second set of values has scattering in proportion to the density of states, which in doped crystals missed measurements by more, nearly always falling short, and sometimes had the wrong sign.", "Doping only moves the Fermi level in the static crystal's bands, which is crude at 10²¹ per cm³. Phonon drag and polarons are left out, and whether the crystal can be so doped or so heated isn't calculated.", "The remaining notes are on the crystal's structure and ground state.", "The gap in r²SCAN is typically 20 to 30% too narrow, by our tests."], "caution": "The crystal's structure or ground state is in some doubt; see the notes after the results.", "values": {"net_doping_per_cm3": [1e+18, 1e+19, 1e+20, 1e+21], "seebeck_coefficient_microvolt_per_K": {"300 K": [521, 331, 172, 63], "600 K": [657, 460, 271, 121], "900 K": [729, 531, 337, 165]}, "seebeck_coefficient_with_scattering_by_density_of_states_microvolt_per_K": {"300 K": [385, 202, 91, 24], "600 K": [538, 343, 172, 51], "900 K": [620, 423, 235, 85]}, "seebeck_coefficient_by_axis_microvolt_per_K": {"a": {"300 K": [517, 328, 173, 64], "600 K": [658, 461, 273, 124], "900 K": [732, 534, 340, 168]}, "c": {"300 K": [531, 339, 171, 61], "600 K": [653, 456, 266, 113], "900 K": [720, 522, 328, 155]}}, "conductivity_over_relaxation_time_1e18_per_ohm_m_s": {"300 K": [0.033, 0.33, 3.2, 30], "600 K": [0.031, 0.31, 3.1, 28], "900 K": [0.029, 0.29, 2.8, 26]}, "conductivity_over_relaxation_time_by_axis_1e18_per_ohm_m_s": {"a": {"300 K": [0.037, 0.36, 3.4, 33], "600 K": [0.034, 0.34, 3.3, 31], "900 K": [0.032, 0.32, 3.1, 29]}, "c": {"300 K": [0.027, 0.27, 2.7, 24], "600 K": [0.025, 0.25, 2.5, 22], "900 K": [0.023, 0.23, 2.2, 20]}}, "fermi_level_below_the_valence_band_top_eV": {"300 K": [-0.08, -0.01, 0.07, 0.23], "600 K": [-0.23, -0.11, 0.02, 0.2], "900 K": [-0.42, -0.24, -0.06, 0.17]}, "conductivity_mass_in_electron_masses": {"300 K": [0.84, 0.86, 0.89, 0.95], "600 K": [0.91, 0.91, 0.92, 1.0], "900 K": [0.98, 0.98, 0.99, 1.1]}, "seebeck_mass_in_electron_masses": {"300 K": [1.2, 1.3, 1.6, 2.2], "600 K": [1.8, 1.8, 1.9, 2.3], "900 K": [2.1, 2.1, 2.1, 2.3]}, "highest_power_factor_over_relaxation_time_1e10_W_per_m_K2_s": {"300 K": 12, "600 K": 42, "900 K": 71}, "doping_at_that_power_factor_per_cm3": {"300 K": 1e+21, "600 K": 1e+21, "900 K": 1e+21}, "seebeck_coefficient_at_that_power_factor_microvolt_per_K": {"300 K": 63, "600 K": 121, "900 K": 165}, "with_a_coefficient_of_at_least_100_microvolt_per_K": {"highest_power_factor_over_relaxation_time_1e10_W_per_m_K2_s": {"300 K": 12}, "doping_at_that_power_factor_per_cm3": {"300 K": 4e+20}, "seebeck_coefficient_at_that_power_factor_microvolt_per_K": {"300 K": 102}}, "gap_of_these_bands_eV": 2.04}, "structure": {"cell": {"a": 5.463, "c": 5.635}, "sites": [["Zn", "1a", 0, 0, 0], ["Ga", "2f", 0.5, 0, 0.5], ["Se", "4n", 0.2659, 0.2659, 0.2394]], "relaxed_in": "r²SCAN", "starting_structure": "a calculated one from the Alexandria database"}, "ground_state": {"method": "r²SCAN", "program": "dft", "energy_above_hull_meV_per_atom": 9, "magnetic_order": "none"}, "notes_on_the_results": {"notes": ["The bands are r²SCAN's, corrected by a fit to HSE06's own levels at 37 k-points. Near the edges the fit misses a point that is left out of it by about 2 meV, on average.", "The bands have a gap of 2.04 eV, against a gap of 1.57 eV in r²SCAN with spin–orbit coupling.", "Within 0.3 eV of their top, the valence bands have maxima at Γ (one valley) and at Γ (one valley, 0.07 eV lower).", "The highest power factor is sought among the dopings of 10¹⁷ to 10²¹ per cm³ that give the coefficient the carriers' own sign, and leave the Fermi level within 0.5 eV of the gap. At 300, 600 and 900 K it is still rising at one of those limits. At 300 K its coefficient is under 100 μV/K in size, so the carriers' own conduction of heat would leave a poor thermoelectric.", "The remaining notes are on the crystal's structure and ground state.", "The crystal lies 9 meV per atom above another structure of this formula, one from the Materials Project in space group I-4."]}, "run_times": {"this_property": ["r²SCAN+SOC single point with band energies, 3 runs (7 atoms, 54 k-points): from 19 s (bands at 36 k-points) to 47 s (bands at 68 k-points) on 16 vCPUs (Intel Xeon), summing to 97 s.", "r²SCAN+SOC single point with band energies, 2 runs (7 atoms, 54 k-points): 12 s (bands at 3 k-points) and 13 s (bands at 6 k-points) on 4 vCPUs (AMD EPYC).", "Gaussian-process model of a hybrid's correction to the bands, 3 runs: 1 to 2 s each on 4 vCPUs (AMD EPYC), summing to 5 s.", "HSE06+SOC single point with band energies, 2 runs (7 atoms, 3×3×3 k-mesh, light settings): 3.1 min (bands at 13 k-points) and 3.2 min (bands at 18 k-points) on 16 vCPUs (Intel Xeon).", "BoltzTraP2, band interpolation and Boltzmann transport (7 atoms, 12 bands, 187 irreducible k-points): 11 s on 4 vCPUs (AMD EPYC).", "BoltzTraP2, band interpolation and search for valleys (7 atoms, 12 bands, 187 irreducible k-points): 12 s on 4 vCPUs (AMD EPYC).", "Together these used 2.2 vCPU-hours."]}}